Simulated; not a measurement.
{"formula": "U2Ta6O19", "space_group": "Cmcm", "property": "relaxed structure and formation energy", "method": {"name": "r²SCAN+U (U = 1 eV on uranium)", "program": "dft", "known_error": "On oxides and halides of Ce and uranium in our tests, it missed measured formation enthalpies by 0.04 eV per atom on average."}, "notes": ["A learned potential took the relaxation's first steps, and DFT finished it. No distortion of lower symmetry was looked for, except any that an order of spins or orbitals brings, so the crystal may be unstable against one.", "The values with spin–orbit coupling rest on a further run, with no atom moved and the spins started along c. All the others leave it out.", "The hull is built from a list of measured and predicted phases of these elements, in the same method. Most of those were relaxed by a learned potential and then loosely by DFT, which in a few left the potential's cell as it was.", "The energies of the metals with a U, and of O₂, F₂ and Cl₂, each have a shift that is fitted to measured formation enthalpies.", "A label such as Ta1 counts that element's sites, in the structure's order.", "The moments on uranium are the spins alone, without the orbital moment, which opposes the spin and is usually as large or larger. The real moments on uranium, and their order, may be quite different, or they may vanish.", "Uranium has no stable isotope, so this crystal is radioactive.", "The formation energy isn't corrected for spin–orbit coupling.", "In our tests on UO₂, CeO₂ and CeF₃, the gap in r²SCAN+U was about 1 to 3 eV too narrow (against the measured gaps in Chen and Kaltsoyannis, J. Phys. Chem. C 126, 11426, 2022; Lukens et al., Chemical Science, 2023; and Itoh et al., Journal of Luminescence, 2009).", "With spin–orbit coupling a gap in r²SCAN+U is usually too narrow, so it needn't be nearer the real one than the gap without.", "r²SCAN+U can choose the wrong magnetic order, or give one to a crystal that really has none."], "caution": "Some of these results are doubtful; see the notes after them.", "structure": {"cell": {"a": 10.651, "b": 6.525, "c": 19.944}, "sites": [["U", "8e", 0.1686, 0, 0], ["Ta", "8f", 0, 0.1682, 0.1558], ["Ta", "16h", 0.1804, 0.3219, 0.6555], ["O", "4c", 0, 0.1114, 0.25], ["O", "8f", 0, 0.1319, 0.0539], ["O", "8f", 0, 0.297, 0.6582], ["O", "8g", 0.2067, 0.6956, 0.25], ["O", "16h", 0.131, 0.3731, 0.1546], ["O", "16h", 0.1592, 0.0066, 0.6446], ["O", "16h", 0.1923, 0.3091, 0.5562]], "relaxed_in": "r²SCAN+U (U = 1 eV on uranium)", "before_relaxation": {"source": "a measured one from the Crystallography Open Database", "space_group": "P6_3/mcm", "cell": {"a": 6.266, "c": 19.86}, "sites": [["U", "4d", "1/3", "2/3", 0], ["Ta", "12k", 0.3566, 0, 0.1554], ["O", "6g", 0.3984, 0, 0.25], ["O", "8h", "1/3", "2/3", 0.1422], ["O", "12k", 0.2497, 0, 0.6542], ["O", "12k", 0.3833, 0, 0.0533]]}}, "values": {"formation_energy_eV_per_atom": -3.309, "energy_above_hull_meV_per_atom": 0, "band_gap_eV": 1.43, "gap_is_direct": false, "least_direct_gap_eV": 1.48, "density_g_per_cm3": 8.94, "volume_Å3_per_atom": 12.83, "magnetic_order": "ferromagnetic", "kind_of_order_is_decided_in_this_method": false, "net_moment_μB_per_formula_unit": 4.0, "band_gap_with_spin_orbit_eV": 1.3, "dimensions_of_bonding": 3, "is_polar": false, "nearest_neighbours_Å": {"Ta–O": 1.91, "U–O": 2.24}, "neighbours": {"U": "6 O (2 at 2.24, 2 at 2.26 and 2 at 2.32 Å) [UO₆ octahedron, angles 72 to 101°; 2 more O at 2.89 Å]", "Ta1": "6 O at 1.92 to 2.06 Å [TaO₆ octahedron, angles 78 to 111°]", "Ta2": "7 O (6 at 1.91 to 2.10 and 1 at 2.38 Å) [TaO₇ pentagonal bipyramid]", "O1, O3 and O4": "2 Ta at 1.91 to 1.93 Å (158 to 170° apart)", "O2 and O7": "1 Ta at 1.99 to 2.04 Å and 2 U at 2.24 to 2.32 Å", "O5": "3 Ta (1 at 1.93, 1 at 2.06 and 1 at 2.38 Å, the nearest two 149° apart)", "O6": "3 Ta (1 at 2.06, 1 at 2.08 and 1 at 2.10 Å)"}, "shortest_distances_of_other_pairs_Å": {"Ta–Ta": 3.4, "U–U": 3.59, "U–Ta": 3.68}, "lowest_mixture_of_other_formulas": [{"formula": "Ta2O5", "space_group": "C2/c", "share_of_atoms": 0.778, "formation_energy_eV_per_atom": -3.196, "structure_is_by_analogy": true}, {"formula": "UO2", "space_group": "Cmce", "share_of_atoms": 0.222, "formation_energy_eV_per_atom": -3.696, "structure_is_from": "our own calculations"}], "energy_above_that_mixture_meV_per_atom": -2}, "measured": ["The calculation began from the structure of COD 1534587 (Schleifer et al., Zeitschrift für anorganische und allgemeine Chemie 626, 2299, 2000).", "Measured on U2Ta6O19 (P63/mcm): volume 12.51 Å³/atom (diffraction)."], "notes_on_the_results": {"notes": ["One structure of this formula that might lie lower, U₂Ta₆O₁₉ (from the Materials Project, space group P6_3/mcm, with 54 atoms in its primitive cell), went uncalculated, so the energy above the hull may be too low.", "The crystal's relaxation began in space group P6_3/mcm with 54 atoms in the primitive cell, and didn't keep that symmetry.", "Through its 6 O, U shares edges with 3 U, and corners with 6 Ta. Through its 6 O, Ta1 shares edges with 2 Ta, and corners with 2 U and 5 Ta (Ta–O–Ta 129 to 158°). Through its 7 O, Ta2 shares edges with 3 Ta, and corners with 2 U and 4 Ta.", "The formation energy is relative to uranium's fitted energy, bcc Ta and O₂'s fitted energy.", "No other structure of this formula was found to lie lower.", "The magnetic order is undecided, since the lowest states are too close to rank with confidence.", "Occupations of the f shells' natural orbitals, out of 1 for each spin, with U = 1 eV on uranium: U, majority 0.99 × 2, 0.14, 0.13, 0.08, 0.05, 0.03 and minority 0.11, 0.09, 0.08, 0.04, 0.03, 0.02 × 2. These 5f orbitals are found without spin–orbit coupling, which would mix them, so the real states are combinations of them.", "The electrons with a U may settle in several states, and this is the lowest that a search found in this cell. The orbitals with a U have less symmetry than the starting structure, and the atoms were free to follow. An order of f orbitals can distort a crystal far more here than it really does.", "The band gap is indirect, from Γ to the zone-boundary point k = (0.5, 0.5, 0). Both edges of the gap belong to the majority spin. The least direct gap within one spin lies at the zone-boundary point k = (0.5, 0.5, 0). Here k is in the reciprocal axes of the conventional cell.", "Its band edges weren't searched for again with spin–orbit coupling, so its gap with that may be too wide."]}, "run_times": {"relaxation_and_ground_state": ["The learned potential PET-OMat, first guess at the structure, which DFT may not use (54 atoms): 16 s on 4 vCPUs (Intel Xeon).", "r²SCAN+U single point, 20 runs (54 atoms, spin-polarised): from 34 s (9 k-points, light settings) to 25 min (32 k-points) on 16 vCPUs (AMD EPYC), summing to 2.6 h.", "r²SCAN+U single point (54 atoms, 12 k-points, light settings): 82 s on 4 vCPUs (AMD EPYC).", "r²SCAN+U single point, 14 runs (108 atoms, spin-polarised, light settings): from 9.9 min (6 k-points) to 22 min (9 k-points) on 32 vCPUs, summing to 3.5 h.", "r²SCAN+U search for the lowest filling of the orbitals, 3 runs (54 atoms, 9 k-points, spin-polarised, light settings): 4.9 to 11 min each on 16 vCPUs (AMD EPYC), summing to 22 min.", "r²SCAN+U relaxation, 3 runs (54 atoms, spin-polarised): from 22 min (15 k-points, 5 steps) to 1.8 h (15 k-points, 27 steps) on 16 vCPUs (AMD EPYC), summing to 3.2 h.", "r²SCAN+U relaxation, 2 runs (54 atoms, 60 k-points, spin-polarised, 2 steps): 18 to 37 min each on 32 vCPUs.", "r²SCAN+U relaxation, with its SCF unconverged, 4 runs (54 atoms, spin-polarised): from 5.7 min (15 k-points) to 36 min (60 k-points) on 16 vCPUs (AMD EPYC), summing to 71 min.", "r²SCAN+U single point, with its SCF unconverged, 14 runs (108 atoms, spin-polarised, light settings): from 18 min (12 k-points) to 30 min (9 k-points) on 16 vCPUs (AMD EPYC), summing to 4.8 h.", "r²SCAN+U single point with band energies, 3 runs (54 atoms, spin-polarised): from 2.6 min (12 k-points, bands at 16 k-points) to 10 min (60 k-points, bands at 47 k-points) on 16 vCPUs (AMD EPYC), summing to 21 min.", "r²SCAN+U+SOC single point with band energies (54 atoms, 12 k-points, bands at 16 k-points): 14 min on 32 vCPUs (AMD EPYC).", "Together these used 350 vCPU-hours."]}}